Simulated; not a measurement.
{"property": "migration barrier of a dopant or an impurity", "host": "SiC", "host_structure": "3C", "guest": "Sn", "defect": "interstitial Sn", "charge": 4, "unpaired_electrons": 0, "choice_of_charge": "A rough first look in r²SCAN tried the charges +4, +2 and 0, and set aside 0, for which it had no lowest form that held its carriers. This one was taken as the lowest of the rest over part of the gap. It needn't be the stable one at a given Fermi level.", "definition": "The highest point of the lowest path that was found on which the guest can travel without end in at least one direction, counted from the defect's lowest form (a form is a relaxed local minimum), at a fixed charge and spin. As for diffusion in equilibrium, the path needn't pass through that form, though a guest that starts there has to get out of it first. The guest may take a host atom's site while that atom stays beside it (within 3.3 Å for the lowest form, unless the path has a lower one, and about 4.7 Å on the way, or 0.3 Å more in the larger cell). It leaves out the energy to form the defect, and any trapping at others.", "method": "Plane-wave PAW DFT in our DFT code, on the host's r²SCAN lattice, with the supercell fixed and all atoms free. Forms were relaxed from many starts and joined by climbing-image elastic bands, in r²SCAN at 420 eV, in 128 sites with one mean-value k-point. The search then went on from its low forms and hops in 250 sites with one mean-value k-point. In all it took 110 relaxations and 64 bands in r²SCAN. r²SCAN's barrier is from single points on the deciding structures, at 520 eV with 2×2×2 k-points. HSE06's adds to each of those the change from r²SCAN to HSE06 in the 128-site cell, where both relaxed the forms and the bands. HSE06 had no search of its own. The barrier has no spin polarisation. Single points at 420 eV, with the searches' k-points, then tested the lowest form and the highest saddle against r²SCAN's triplet and, if that lay under 2.5 eV above, against a start with opposite spins. Warnings about magnetism can come from those. A charged cell has a uniform background, and no correction, which would nearly cancel in a barrier. There is no zero-point, thermal, spin–orbit or added dispersion term.", "known_errors": "Against measured barriers of interstitials, r²SCAN missed 13 in covalent semiconductors, mostly silicon, by 0.11 eV on average (at worst 0.75 too low); 5 of H, Li and He in TiO₂, SnO₂ and In₂O₃ by 0.42 eV on average (at worst 1.15 too low); and 10 loosely measured ones, most in nitrides, by 0.43 eV on average (at worst 1.15 too low). HSE06 did about as well. None was of a halogen or in HfO₂, ZrO₂ or Al₂O₃, and a measured barrier can include trapping or be along a harder direction. The search can miss a lower form or path. A second one, with other random starts and twice the effort, moved 3 of 97 barriers by over 0.1 eV. VASP, on the same structures, came within 0.02 eV of 18 r²SCAN barriers of closed-shell defects in hosts with a gap, on average, and 0.11 at worst.", "migration_barrier_eV": {"r2SCAN": 4.88, "HSE06": 4.99}, "r2SCAN_barrier_is_for_travel": "in all three dimensions", "directions": {"about": "These are r²SCAN's as relaxed, and those by extent count from form A. Directions and planes are in the conventional cell, and stand for their equivalents, which together may span more dimensions than one path does. All but the lowest had a lighter search, and so are upper bounds.", "r2SCAN_barriers_by_extent_of_travel_eV": {"in all three dimensions": 4.85}}, "path": {"about": "Structures and energies here are r²SCAN's as relaxed, before the final single points, and energies count from form A. A letter stands for all of a form's copies by symmetry, and a hop may be taken either way. Up to five of the lowest forms are listed, with those on the path. Other atoms than those named may lie well off their sites.", "forms": {"A": {"r2SCAN_energy_eV": 0.0, "is": "Sn on a site of Si, with a displaced Si atom 3.8 Å from it. Nearest to the guest are 4 C at 2.07 to 2.09 Å."}, "B": {"r2SCAN_energy_eV": 0.26, "is": "Sn 0.3 Å from a site of Si, with a displaced Si atom 2.5 Å from it. Nearest to the guest are 2 C at 2.01 Å and 2 C at 2.22 to 2.23 Å."}, "C": {"r2SCAN_energy_eV": 4.63, "is": "Sn between the sites. Nearest to the guest are 4 C at 2.01 Å and 6 Si at 2.48 to 2.50 Å."}, "D": {"r2SCAN_energy_eV": 4.69, "is": "Sn between the sites. Nearest to the guest are 4 C at 1.97 to 2.11 Å and 1 Si at 2.43 Å."}, "E": {"r2SCAN_energy_eV": 5.93, "is": "Sn between the sites. Nearest to the guest are 6 C at 2.20 to 2.25 Å and 4 Si at 2.27 to 2.28 Å."}}, "hops": [{"hop": 1, "between": ["B", "A"], "largest_moves": "Si by 3.1 Å", "r2SCAN_energies_along_it_eV": [0.25, 1.37, 3.07, 3.84, 3.62, 3.39, 2.5, 0.79, 0.0]}, {"hop": 2, "between": ["B", "D"], "largest_moves": "Si by 1.7 Å and Sn by 1.5 Å", "r2SCAN_energies_along_it_eV": [0.26, 1.51, 3.99, 4.85, 4.76, 4.7], "is_the_highest": true}, {"hop": 3, "between": ["C", "D"], "largest_moves": "Si by 0.5 Å and C by 0.5 Å", "r2SCAN_energies_along_it_eV": [4.63, 4.68, 4.71, 4.71, 4.7]}], "a_sequence_of_hops_that_repeats": [1, 1, 2, 3, 3, 2], "at_the_highest_saddle": "Nearest to the guest are 2 C at 1.94 to 1.99 Å and 2 C at 2.33 to 2.34 Å."}, "r2SCAN_as_relaxed_by_sites_in_the_supercell_eV": {"128": 4.56, "250": 4.85, "128, for the larger cell's form and saddle": 4.87}, "structures": {"about": "The cells are the host's r²SCAN ones. The atoms are those within 4.5 Å of the guest, in Å from it, as r²SCAN relaxed them. The saddle needn't lie beside the lowest form.", "space_group": "F-43m (216)", "conventional_cell_ang": [[4.356, 0.0, 0.0], [0.0, 4.356, 0.0], [0.0, 0.0, 4.356]], "supercell_ang": [[0.0, 10.891, 10.891], [10.891, 0.0, 10.891], [10.891, 10.891, 0.0]], "lowest_form": ["Sn 0.00 0.00 0.00", "C -1.19 -1.20 1.20", "C 1.20 -1.23 -1.19", "C 1.20 1.19 1.23", "C -1.23 1.20 -1.20", "Si -2.20 0.00 2.20", "Si -2.20 -2.20 0.00", "Si 0.00 -2.20 2.20", "Si -2.23 2.23 -0.01", "Si -2.23 0.01 -2.23", "Si 0.01 2.23 2.23", "Si 0.01 -2.23 -2.23", "Si 2.23 0.00 2.23", "Si 2.23 -2.23 0.00", "Si 2.23 -0.21 -2.23", "Si 2.23 2.23 0.21", "Si -0.21 2.23 -2.23", "C -3.26 1.10 1.08", "C -3.26 -1.08 -1.10", "C -1.08 1.10 3.26", "C -1.08 -3.26 -1.10", "C -1.07 3.27 1.07", "C -1.07 -1.07 -3.27", "C 1.10 -1.08 3.26", "C 1.10 -3.26 1.08", "C 3.27 -1.07 1.07", "C 1.14 3.25 -1.14", "C 1.14 1.14 -3.25", "C 3.25 1.14 -1.14", "Si 2.19 2.19 -2.19", "Si -4.35 0.01 -0.01", "Si 0.02 0.01 4.35", "Si 0.02 -4.35 -0.01", "Si -0.03 4.41 0.03", "Si -0.03 -0.03 -4.41", "Si 4.41 -0.03 0.03"], "highest_saddle": ["Sn 0.00 0.00 0.00", "C -1.37 -1.38 -0.03", "C 1.39 1.39 -0.30", "C -0.99 1.13 1.79", "C 1.13 -0.99 1.79", "Si 0.57 0.56 -2.31", "Si -2.38 0.00 0.88", "Si 0.01 -2.38 0.88", "Si 0.11 2.47 0.81", "Si 2.48 0.10 0.82", "Si 0.08 0.07 3.00", "C 1.27 -1.05 -2.56", "C -1.05 1.26 -2.57", "Si -2.12 2.28 -1.38", "Si 2.29 -2.13 -1.37", "C -3.21 1.15 -0.31", "Si -2.20 -2.20 -1.44", "C 1.15 -3.22 -0.31", "C -1.01 3.38 -0.33", "C 3.39 -1.01 -0.32", "Si 2.40 2.39 -1.49", "C -3.31 -1.08 1.97", "C -1.07 -3.31 1.97", "C 1.21 3.40 1.91", "C 3.40 1.20 1.91", "C -3.19 -1.01 -2.49", "C -1.01 -3.20 -2.49", "Si -2.13 0.06 -3.60", "Si 0.07 -2.13 -3.60", "Si -2.14 -2.14 3.01", "Si -2.12 2.27 2.95", "C -1.02 -1.02 4.03", "Si 2.28 -2.13 2.95", "C 1.17 1.16 4.04", "Si 2.27 2.27 2.99", "C 1.18 3.39 -2.52", "C 3.40 1.18 -2.52", "Si 0.06 2.43 -3.67", "Si 2.44 0.05 -3.67"]}, "warnings_in_any_run_including_those_set_aside": {"cutoff_below_recommended": "The cutoff of 420 eV is below the recommended 500 eV.", "barrier_in_doubt": "The path is highest at an end point, so it has no barrier, to the accuracy of force_tolerance.", "neb_end_point": "The first end point has a residual force of 0.0515 eV/Å, so the barrier from this end point is underestimated.", "lost_moment": "An atom or the cell lost its initial magnetic moment."}, "run_times": ["a first look at one charge, with several r²SCAN relaxations side by side, in our DFT code (129 atoms): 122 s on 16 vCPUs (AMD EPYC).", "a stretch of the search, which is many r²SCAN relaxations and elastic bands, in our DFT code, 3 runs (129 to 251 atoms): 1,091 to 6,170 s each on 16 vCPUs (AMD EPYC).", "r²SCAN single point, in our DFT code, 2 runs (129 atoms): 20 to 23 s each on 16 vCPUs (AMD EPYC).", "r²SCAN single point, at the higher cutoff and on the finer mesh, in our DFT code, 3 runs (251 atoms): 102 s each on 16 vCPUs (AMD EPYC).", "relaxations in r²SCAN and then in HSE06, in our DFT code (129 atoms): 79 s on 16 vCPUs (AMD EPYC).", "elastic bands in r²SCAN and then in HSE06, with their ends' relaxations, in our DFT code, 2 runs (129 atoms): 272 to 366 s each on 16 vCPUs (AMD EPYC).", "HSE06 single point, in our DFT code (129 atoms): 63 s on 16 vCPUs (AMD EPYC).", "r²SCAN single points that test a closed shell against spin-polarised states, in our DFT code (251 atoms): 224 s on 16 vCPUs (AMD EPYC).", "r²SCAN and HSE06 single points that test a closed shell against spin-polarised states, in our DFT code, 2 runs (129 atoms): 307 to 339 s each on 16 vCPUs (AMD EPYC)."]}